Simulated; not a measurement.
{"material": "amorphous Co₆₀Fe₁₉B₁₆Si₅", "nominal_atomic_percent": {"B": 16.0, "Co": 60.0, "Fe": 19.0, "Si": 5.0}, "how_its_cells_were_made": "The learned potential PET-OMat-S 1.0 cooled 4 melts of about 100 atoms (starting temperature 2600 to 2700 K) at 73 to 75 K/ps, with its pressure corrected to DFT's, to 45% of their starting temperature, and then to 300 K in a few ps. VASP, in r²SCAN at one k-point, with collinear spin from a ferromagnetic start, then relaxed each glass's atoms and volume at 0 K. So fast a quench leaves more disorder than a real glass has, and the composition may really crystallise or unmix.", "cell": "Number 3 of 4. One cell's values scatter about the glass's.", "atoms_in_the_cell": {"B": 16, "Co": 60, "Fe": 19, "Si": 5}, "structure": {"method": "A learned potential's quench, relaxed in r²SCAN by VASP.", "cubic_cell_side_angstrom": 10.075, "positions_angstrom": {"B": [[3.04, 9.29, 4.26], [0.41, 7.75, 5.11], [3.28, 9.37, 7.5], [2.15, 1.28, 2.02], [5.26, 1.37, 4.64], [0.11, 6.62, 2.03], [4.84, 10.0, 2.06], [5.15, 7.72, 9.71], [3.13, 7.56, 1.54], [1.14, 6.45, 9.14], [3.85, 5.08, 7.77], [1.35, 4.27, 2.61], [2.13, 2.28, 6.1], [7.17, 7.27, 1.78], [9.25, 3.98, 0.26], [0.0, 9.39, 0.03]], "Co": [[6.12, 2.36, 7.78], [0.34, 1.02, 5.86], [4.27, 8.38, 5.82], [2.92, 4.84, 3.92], [8.88, 2.8, 5.07], [1.75, 0.52, 0.1], [7.24, 8.88, 5.17], [7.18, 8.14, 9.9], [7.83, 6.12, 7.77], [2.91, 9.43, 2.1], [7.14, 5.31, 2.43], [0.6, 2.71, 9.53], [5.86, 0.35, 6.36], [5.81, 4.53, 6.91], [9.74, 4.83, 6.1], [8.72, 7.12, 5.72], [1.52, 0.65, 3.93], [9.67, 4.9, 8.59], [3.5, 8.87, 9.77], [1.17, 8.15, 3.31], [8.04, 2.84, 1.24], [4.62, 4.04, 9.42], [6.42, 2.76, 5.52], [9.43, 7.68, 8.98], [3.71, 3.01, 7.33], [3.73, 7.42, 3.56], [9.06, 1.53, 2.99], [5.77, 3.75, 1.42], [8.63, 7.0, 3.35], [0.35, 2.91, 7.19], [6.23, 2.02, 10.02], [2.03, 6.15, 2.28], [2.1, 4.61, 8.66], [0.77, 5.13, 0.65], [3.54, 0.73, 5.82], [7.71, 5.08, 4.96], [6.01, 6.06, 0.45], [4.4, 0.82, 8.45], [5.37, 6.29, 8.3], [3.75, 1.17, 3.37], [7.6, 8.49, 7.46], [8.44, 2.39, 8.91], [8.16, 1.03, 6.59], [1.81, 9.08, 5.96], [8.37, 0.51, 0.58], [9.78, 0.47, 8.48], [3.03, 7.12, 7.65], [6.31, 6.83, 6.12], [6.1, 1.43, 2.38], [1.3, 7.84, 0.66], [9.36, 4.35, 2.76], [7.29, 0.95, 4.32], [2.25, 6.89, 5.25], [5.2, 9.49, 3.96], [0.67, 2.57, 1.73], [5.7, 9.9, 0.28], [9.08, 8.26, 1.41], [1.97, 0.96, 7.67], [7.13, 0.35, 8.59], [0.42, 10.07, 1.97]], "Fe": [[3.89, 3.0, 5.09], [4.21, 5.9, 5.83], [0.65, 6.73, 7.05], [2.83, 3.93, 1.08], [4.4, 5.64, 2.08], [3.31, 6.32, 9.93], [9.37, 9.44, 4.26], [8.57, 6.03, 0.61], [5.29, 8.68, 7.94], [4.01, 1.58, 0.97], [1.05, 3.07, 4.39], [7.12, 4.35, 9.35], [1.43, 8.73, 8.49], [0.52, 5.74, 4.18], [2.1, 4.61, 6.25], [6.15, 7.17, 3.81], [5.48, 4.79, 4.19], [5.14, 8.01, 1.64], [7.24, 9.3, 2.5]], "Si": [[2.81, 2.42, 9.26], [4.17, 3.23, 2.82], [7.31, 3.24, 3.4], [8.02, 3.7, 7.08], [9.69, 9.03, 6.76]]}}, "density": {"method": "The volume that VASP's r²SCAN gave after the learned potential's quench.", "known_error": "Against 31 measured amorphous metals it was 3% high on average, and its root-mean-square error in a change was 9%.", "g_per_cm3": 7.97}}